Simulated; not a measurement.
{"formula": "CaLaNiRh", "space_group": "Amm2", "property": "orbital make-up of the electronic states", "method": {"name": "r²SCAN, with Löwdin's projections of the states", "program": "our DFT code", "known_error": "In our tests on 61 crystals, our DFT code and VASP agreed within 0.05 eV on a centre and 1 point on a share nine times in ten, but another choice of orbitals often changes a share by 10 to 60% of itself, and typically moves a centre by 0.1 eV, or by 0.3 for an early metal's d and 0.7 for a metal's p."}, "notes": ["Our DFT code projects the states on free atoms' orbitals, made orthogonal by Löwdin's method, and our own script averages over energy, so counts and shares are approximate.", "A shell's centre is the mean energy of the middle 80% of its filled states, over all its element's atoms, and its marks are the means around their 10% and 90% points. Its count includes its share of the bonds, so a formally empty shell has one too.", "Energies are from the Fermi level, and states are counted down to −12 eV, or −17 for La 5d. A shell may have gaps between its marks, so its centre is a mean and needn't be a level. Weight in a distant band can pull a mark far out, and the centre too.", "Densities of states are of both spins, and are converged to about 5%, except beside narrow peaks and in dips. Those at the Fermi level are averaged over about 0.1 eV, so beside a steep edge they take in its tail.", "The rest of the states lies in shells that aren't named, such as most elements' outer s, or in no orbital, as between the atoms. Most metals' empty p shells aren't projected on, so their neighbours' counts and shares take in part of that weight.", "The empty d shell of Ca is projected on for the shares, and not for the counts.", "The d shells of Ca and La are wide enough to take in part of the neighbours' states, so their weight in the filled states and at the Fermi level can be too high.", "The f shell of La is empty in the free atom, so its count is mixed in from other states, and its weight in the filled states and at the Fermi level depends much on the projection."], "structure": {"cell": {"a": 4.125, "b": 4.074, "c": 10.793}, "sites": [["Ca", "2a", 0, 0, 0], ["La", "2b", 0.5, 0, 0.2816], ["Ni", "2b", 0.5, 0, 0.5779], ["Rh", "2a", 0, 0, 0.7082]], "relaxed_in": "r²SCAN", "starting_structure": "a calculated one from the Alexandria database"}, "values": {"filled_shells": {"La 5d": {"electrons_per_atom": 2.3, "centre_eV": -2.04, "lower_mark_eV": -3.5, "upper_mark_eV": -0.5}, "La 4f": {"electrons_per_atom": 0.2, "centre_eV": -1.59, "lower_mark_eV": -3.0, "upper_mark_eV": -0.4}, "Ni 3d": {"electrons_per_atom": 9.0, "centre_eV": -1.35, "lower_mark_eV": -2.7, "upper_mark_eV": -0.6}, "Rh 4d": {"electrons_per_atom": 8.6, "centre_eV": -2.28, "lower_mark_eV": -3.2, "upper_mark_eV": -0.8}}, "states_at_the_fermi_level_per_eV_per_atom": 0.26, "mean_states_per_eV_per_atom_in_ranges_from_the_fermi_level": {"−1.5 to 0 eV": 1.6, "−0.3 to 0 eV": 0.44, "0 to 0.3 eV": 0.38, "0 to 1.5 eV": 0.71}, "shares_at_the_fermi_level_percent": {"Ni 3d": 25, "La 5d": 21, "Rh 4d": 16, "Ca 3d": 12, "La 4f": 2, "the rest": 24}, "states_at_the_fermi_level_per_eV_per_atom_of_its_element": {"Ca 3d": 0.12, "La 5d": 0.21, "La 4f": 0.025, "Ni 3d": 0.26, "Rh 4d": 0.17}}, "ground_state": {"method": "r²SCAN", "program": "our DFT code", "energy_above_hull_meV_per_atom": 63, "magnetic_order": "none"}, "notes_on_the_results": {"notes": ["Within 1.5 eV of the Fermi level the density of states, per eV and atom and averaged over about 0.1 eV, is highest (2.53) at −1.15 eV. It stays above half of that from −1.83 to −0.43 eV, which reaches beyond those 1.5 eV. Within 1.5 eV of the Fermi level it is lowest (0.23) at −0.05 eV."]}, "run_times": {"this_property": ["Our DFT code, r²SCAN single point with density of states, 2 runs (4 atoms, 9×9×9 k-mesh, 4,624-point k-mesh for the density of states): 18 to 24 s each on 16 vCPUs (AMD EPYC).", "Of these, the runs added for the analysis of the shells (methods run: r²SCAN) used 6.4 vCPU-minutes.", "Of these, the runs added for the analysis of the Fermi level (methods run: r²SCAN) used 4.8 vCPU-minutes.", "A calculation may also rest on runs that weren't added for it."]}}